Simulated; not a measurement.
{"series": "A vacancy of O, in a stack of amorphous ZrO₂ between Pt(111) electrodes, by its depth", "what_changes": "its depth", "about": "These values are gathered from the members' own records, and the series may have further members that aren't given here. A pair of members is compared in the methods that have both. The methods disagree on it if two put it in opposite orders, each by more than any stated margin, and it's otherwise too close to tell if one is within that margin. Signs are counted likewise. A percentage is null where the mean size is within the margin. Agreement between methods doesn't show that they're right.", "quantities": [{"quantity": "the formation energy at the electrode's Fermi level, with atoms from their elements, in eV", "methods_and_checks": ["Plane-wave PAW DFT, with waves that fade out about a cutoff of 510 eV and end at 561, a shifted 2×2×1 k-mesh and 0.2 eV of Gaussian smearing, extrapolated to none. The meta-GGA r²SCAN relaxed all the atoms, and so did the screened hybrid HSE06 for a defect that was put over 3.5 Å into the oxide. The other values, with the meta-GGA LAK's and the GGA PBEsol's, are single points on r²SCAN's structures. Each functional's last run had a search for lower electronic states, and a free spin unless a note says otherwise. A hybrid gives the oxide the widest gap of these, and is the least suited to the metal. Against 10 measured barriers for electrons, in stacks with stoichiometric interfaces, HSE06 was 1.34 eV off on average (42% of their size), mostly too low. That failed our check, as it did no better between like cases than predicting no change. Against 8 measured barriers for electrons, in stacks with oxidised interfaces, HSE06 was 0.80 eV off on average (25% of their size), mostly too low. That failed our check, as it did no better between like cases than predicting no change. A defect's shift of the barrier had the measured sign in 9 of 9 cases in HSE06, as a median over sites, though 7 of those medians were under 0.1 eV. No formation energy or size of a shift was checked. The members also differ in their sites' own bonding. The cell is neutral, so any charge on the defect comes from the electrodes, whose Fermi level sets it. Every value is for this cell's 9.9 × 10¹³ defects per cm², with no correction to a lone defect. Inside the oxide that density favours smaller charges, lowers a positive defect's levels and raises a negative one's. No value has vibrations or temperature. In r²SCAN this glass's bands lie about 0.5 eV higher in its middle than near its faces, which a charged defect feels, and which the given edges average out."], "members": [{"member": "2.1 Å from the electrode's outer plane at interface 1, where O203 had three Zr and one Pt", "note": "In r²SCAN the bonding also changed over 5 Å from the defect (Zr102–O140, Zr167–O173, Pt68–O80 and Zr84–O114), which is particular to this model, and the bands' shifts include that dipole. With a free spin HSE06 makes a false magnet of this electrode (0.48 μB on its average atom), so its values here have no spin. With a free spin LAK makes a false magnet of this electrode (0.45 μB on its average atom), so its values here have no spin.", "HSE06": 1.54, "LAK": 1.92, "r²SCAN": 2.01, "PBEsol": 1.98}, {"member": "3.9 Å from the electrode's outer plane at interface 1, in the amorphous ZrO₂, where O163 had three Zr", "note": "In r²SCAN O198 has left its site, 3.0 Å from the electrode's outer plane at interface 1, in the amorphous ZrO₂, for a place 1.7 Å away and 2.9 Å from the electrode's outer plane at interface 1. So the values are of the defect together with that rearrangement. In HSE06 and r²SCAN the bonding also changed over 5 Å from the defect (5 bonds), which is particular to this model, and the bands' shifts include that dipole. Atoms there moved by up to 1.1 Å, so in another cell the energy could differ by half an eV or more. With a free spin HSE06 makes a false magnet of this electrode (0.48 μB on its average atom), so its values here have no spin. With a free spin LAK makes a false magnet of this electrode (0.45 μB on its average atom), so its values here have no spin.", "HSE06": 1.68, "LAK": 2.43, "r²SCAN": 2.31}, {"member": "5.9 Å from the electrode's outer plane at interface 1, in the amorphous ZrO₂, where O93 had three Zr", "note": "Its charge state is +2 in HSE06, LAK and r²SCAN. In every relaxation with r²SCAN the vacancy hopped or its surroundings rebonded, so those values are of what it became. The place, bonds and peaks given are the first site's, and it may now lie several Å from there. In r²SCAN O198 has left its site, 3.0 Å from the electrode's outer plane at interface 1, in the amorphous ZrO₂, for a place 1.9 Å away and 2.9 Å from the electrode's outer plane at interface 1. O163 also moved by over 1.7 Å. So the values are of the defect together with that rearrangement. The values in HSE06 are of another structure than r²SCAN's lowest, which doesn't have the same rearrangement. It's only metastable here: a relaxation in which the vacancy hopped or its surroundings rebonded gave a lower formation energy, of about 2.26 eV in HSE06. In HSE06 and r²SCAN the bonding also changed over 5 Å from the defect (O176–Zr192, Pt63–O194, Zr122–O136 and Pt62–O203), which is particular to this model, and the bands' shifts include that dipole. Atoms there moved by up to 0.7 Å, so in another cell the energy could differ by half an eV or more. By a continuum model that is good to about a factor of two, with a charge of +2 its periodic copies raise the formation energy by roughly 0.1 eV, against a lone defect's between the same electrodes. With a free spin HSE06 makes a false magnet of this electrode (0.48 μB on its average atom), so its values here have no spin. With a free spin LAK makes a false magnet of this electrode (0.45 μB on its average atom), so its values here have no spin.", "HSE06": 3.85, "LAK": 2.95, "r²SCAN": 2.77}, {"member": "7.7 Å from the electrode's outer plane at interface 1, in the amorphous ZrO₂, where O184 had four Zr", "note": "Its charge state is +2 in HSE06, LAK and r²SCAN. In every relaxation with HSE06 and r²SCAN the vacancy hopped or its surroundings rebonded, so those values are of what it became. The place, bonds and peaks given are the first site's, and it may now lie several Å from there. In r²SCAN O128 has left its site, 9.4 Å from the electrode's outer plane at interface 2, in the amorphous ZrO₂, for a place 2.3 Å away and 7.8 Å from the electrode's outer plane at interface 1, in the amorphous ZrO₂. So the values are of the defect together with that rearrangement. The values in HSE06 are of another structure than r²SCAN's lowest. In HSE06 O114 has left its site, 7.1 Å from the electrode's outer plane at interface 1, in the amorphous ZrO₂, for a place 2.6 Å away and 7.8 Å from the electrode's outer plane at interface 1, in the amorphous ZrO₂. So the values are of the defect together with that rearrangement. In HSE06 and r²SCAN the bonding also changed over 5 Å from the defect (10 bonds), which is particular to this model, and the bands' shifts include that dipole. Atoms there moved by up to 0.7 Å, so in another cell the energy could differ by half an eV or more. By a continuum model that is good to about a factor of two, with a charge of +2 its periodic copies raise the formation energy by roughly 0.2 eV, against a lone defect's between the same electrodes. With a free spin HSE06 makes a false magnet of this electrode (0.48 μB on its average atom), so its values here have no spin. With a free spin LAK makes a false magnet of this electrode (0.45 μB on its average atom), so its values here have no spin.", "HSE06": 1.81, "LAK": 2.26, "r²SCAN": 2.4}, {"member": "9.6 Å from the electrode's outer plane at interface 1, in the amorphous ZrO₂, where O106 had four Zr", "note": "Its charge state is +2 in HSE06, LAK and r²SCAN. In r²SCAN the bonding also changed over 5 Å from the defect (5 bonds), which is particular to this model, and the bands' shifts include that dipole. By a continuum model that is good to about a factor of two, with a charge of +2 its periodic copies raise the formation energy by roughly 0.2 eV, against a lone defect's between the same electrodes. With a free spin HSE06 makes a false magnet of this electrode (0.48 μB on its average atom), so its values here have no spin. With a free spin LAK makes a false magnet of this electrode (0.45 μB on its average atom), so its values here have no spin.", "HSE06": 1.95, "LAK": 2.56, "r²SCAN": 2.53}, {"member": "2.1 Å from the electrode's outer plane at interface 2, where O143 had three Zr and one Pt", "note": "In r²SCAN the bonding also changed over 5 Å from the defect (5 bonds), which is particular to this model, and the bands' shifts include that dipole. With a free spin HSE06 makes a false magnet of this electrode (0.48 μB on its average atom), so its values here have no spin. With a free spin LAK makes a false magnet of this electrode (0.45 μB on its average atom), so its values here have no spin.", "HSE06": 2.23, "LAK": 2.41, "r²SCAN": 2.59, "PBEsol": 2.61}], "agreement": {"margin": 0.05, "all methods": {"on_each_member's_sign": {"agree": 6, "disagree": 0}, "on_each_pair's_order": {"agree": 12, "disagree": 2, "too_close_to_tell": 1}}, "LAK against HSE06": {"on_each_member's_sign": {"agree": 6, "disagree": 0}, "on_each_pair's_order": {"agree": 12, "disagree": 2, "too_close_to_tell": 1}, "mean_difference": 0.245, "mean_absolute_difference_as_percent_of_the_mean_size": 25.0, "mean_absolute_difference_in_changes_between_members_as_percent_of_their_mean_size": 72.0}, "r²SCAN against HSE06": {"on_each_member's_sign": {"agree": 6, "disagree": 0}, "on_each_pair's_order": {"agree": 15, "disagree": 0}, "mean_difference": 0.258, "mean_absolute_difference_as_percent_of_the_mean_size": 28.4, "mean_absolute_difference_in_changes_between_members_as_percent_of_their_mean_size": 70.1}, "PBEsol against HSE06": {"on_each_member's_sign": {"agree": 2, "disagree": 0}, "on_each_pair's_order": {"agree": 1, "disagree": 0}, "mean_difference": 0.41, "mean_absolute_difference_as_percent_of_the_mean_size": 21.8, "mean_absolute_difference_in_changes_between_members_as_percent_of_their_mean_size": 8.7}}}, {"quantity": "the shift of the electron barrier at the nearer interface, in eV", "methods_and_checks": ["Plane-wave PAW DFT, with waves that fade out about a cutoff of 510 eV and end at 561, a shifted 2×2×1 k-mesh and 0.2 eV of Gaussian smearing, extrapolated to none. The meta-GGA r²SCAN relaxed all the atoms, and so did the screened hybrid HSE06 for a defect that was put over 3.5 Å into the oxide. The other values, with the meta-GGA LAK's and the GGA PBEsol's, are single points on r²SCAN's structures. Each functional's last run had a search for lower electronic states, and a free spin unless a note says otherwise. A hybrid gives the oxide the widest gap of these, and is the least suited to the metal. Against 10 measured barriers for electrons, in stacks with stoichiometric interfaces, HSE06 was 1.34 eV off on average (42% of their size), mostly too low. That failed our check, as it did no better between like cases than predicting no change. Against 8 measured barriers for electrons, in stacks with oxidised interfaces, HSE06 was 0.80 eV off on average (25% of their size), mostly too low. That failed our check, as it did no better between like cases than predicting no change. A defect's shift of the barrier had the measured sign in 9 of 9 cases in HSE06, as a median over sites, though 7 of those medians were under 0.1 eV. No formation energy or size of a shift was checked. The members also differ in their sites' own bonding. The cell is neutral, so any charge on the defect comes from the electrodes, whose Fermi level sets it. Every value is for this cell's 9.9 × 10¹³ defects per cm², with no correction to a lone defect. Inside the oxide that density favours smaller charges, lowers a positive defect's levels and raises a negative one's. No value has vibrations or temperature. In r²SCAN this glass's bands lie about 0.5 eV higher in its middle than near its faces, which a charged defect feels, and which the given edges average out."], "members": [{"member": "2.1 Å from the electrode's outer plane at interface 1, where O203 had three Zr and one Pt", "note": "In r²SCAN the bonding also changed over 5 Å from the defect (Zr102–O140, Zr167–O173, Pt68–O80 and Zr84–O114), which is particular to this model, and the bands' shifts include that dipole. With a free spin HSE06 makes a false magnet of this electrode (0.48 μB on its average atom), so its values here have no spin. With a free spin LAK makes a false magnet of this electrode (0.45 μB on its average atom), so its values here have no spin.", "HSE06": -0.33, "LAK": -0.28, "r²SCAN": -0.28, "PBEsol": -0.25}, {"member": "3.9 Å from the electrode's outer plane at interface 1, in the amorphous ZrO₂, where O163 had three Zr", "note": "In r²SCAN O198 has left its site, 3.0 Å from the electrode's outer plane at interface 1, in the amorphous ZrO₂, for a place 1.7 Å away and 2.9 Å from the electrode's outer plane at interface 1. So the values are of the defect together with that rearrangement. In HSE06 and r²SCAN the bonding also changed over 5 Å from the defect (5 bonds), which is particular to this model, and the bands' shifts include that dipole. Atoms there moved by up to 1.1 Å, so in another cell the energy could differ by half an eV or more. With a free spin HSE06 makes a false magnet of this electrode (0.48 μB on its average atom), so its values here have no spin. With a free spin LAK makes a false magnet of this electrode (0.45 μB on its average atom), so its values here have no spin.", "HSE06": -0.66, "LAK": -0.52, "r²SCAN": -0.54}, {"member": "2.1 Å from the electrode's outer plane at interface 2, where O143 had three Zr and one Pt", "note": "In r²SCAN the bonding also changed over 5 Å from the defect (5 bonds), which is particular to this model, and the bands' shifts include that dipole. With a free spin HSE06 makes a false magnet of this electrode (0.48 μB on its average atom), so its values here have no spin. With a free spin LAK makes a false magnet of this electrode (0.45 μB on its average atom), so its values here have no spin.", "HSE06": -0.17, "LAK": -0.15, "r²SCAN": -0.15, "PBEsol": -0.14}], "agreement": {"margin": 0.02, "all methods": {"on_each_member's_sign": {"agree": 3, "disagree": 0}, "on_each_pair's_order": {"agree": 3, "disagree": 0}}, "LAK against HSE06": {"on_each_member's_sign": {"agree": 3, "disagree": 0}, "on_each_pair's_order": {"agree": 3, "disagree": 0}, "mean_difference": 0.07, "mean_absolute_difference_as_percent_of_the_mean_size": 18.1, "mean_absolute_difference_in_changes_between_members_as_percent_of_their_mean_size": 24.5}, "r²SCAN against HSE06": {"on_each_member's_sign": {"agree": 3, "disagree": 0}, "on_each_pair's_order": {"agree": 3, "disagree": 0}, "mean_difference": 0.0633, "mean_absolute_difference_as_percent_of_the_mean_size": 16.4, "mean_absolute_difference_in_changes_between_members_as_percent_of_their_mean_size": 20.4}, "PBEsol against HSE06": {"on_each_member's_sign": {"agree": 2, "disagree": 0}, "on_each_pair's_order": {"agree": 1, "disagree": 0}, "mean_difference": 0.055, "mean_absolute_difference_as_percent_of_the_mean_size": 22.0, "mean_absolute_difference_in_changes_between_members_as_percent_of_their_mean_size": 31.3}}}]}